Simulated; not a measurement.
{"formula": "La2ScAl", "space_group": "P2_1/m", "property": "plasma frequency and Fermi velocity", "method": {"name": "r²SCAN", "program": "The DFT code and BoltzTraP2 26.3.1", "known_error": "In our tests on 28 metals, its plasma frequencies missed the measured ones by 13% in the median and were mostly too high, most of all in the magnets Fe and FeSn, at 1.7 and 2.6 times the measured."}, "notes": ["BoltzTraP2 interpolated the bands from 1869 irreducible k-points. The sums over the Fermi surface are at 300 K, without spin–orbit coupling. The plasma frequency is Drude's, unscreened. All electrons are taken to have one mean free path λ, which isn't calculated. Correlations that make electrons heavier are left out."], "structure": {"cell": {"a": 6.641, "b": 5.207, "c": 7.01, "beta": 109.92}, "sites": [["La", "2e", 0.1436, 0.25, 0.3907], ["La", "2e", 0.6572, 0.25, 0.7811], ["Sc", "2e", 0.2203, 0.25, 0.8984], ["Al", "2e", 0.6296, 0.25, 0.2694]], "relaxed_in": "r²SCAN", "starting_structure": "a calculated one from the Alexandria database"}, "values": {"plasma_frequency_eV": 2.12, "rms_fermi_velocity_1e5_m_per_s": 2.05, "resistivity_times_mean_free_path_1e-16_ohm_m2": 24.7, "lowest_plasma_frequency_eV": 1.78, "highest_plasma_frequency_eV": 2.27, "resistivity_times_mean_free_path_along_best_axis_1e-16_ohm_m2": 21.9, "resistivity_times_mean_free_path_along_worst_axis_1e-16_ohm_m2": 32.6}, "ground_state": {"method": "r²SCAN", "program": "dft", "energy_above_hull_meV_per_atom": 44, "magnetic_order": "none"}, "notes_on_the_results": {"notes": ["The plasma frequency is 2.27 eV at 12° from [101], 2.26 along b and 1.78 at 16° from [10−1], with a root mean square of 2.12. On their own k-mesh, these sums have 1.17 states per eV and atom at the Fermi level.", "The resistivity times λ is 21.9 × 10⁻¹⁶ Ω m² along b, 22.0 at 16° from the normal to the ab plane and 32.6 at 16° from a, with a harmonic mean of 24.7."]}, "run_times": {"this_property": ["r²SCAN single point with band energies, 7 runs (8 atoms, 200 k-points): from 7 s (bands at 104 k-points) to 40 s (bands at 1,869 k-points) on 16 vCPUs (AMD EPYC), summing to 2.0 min.", "BoltzTraP2, band interpolation and Boltzmann transport, 4 runs (8 atoms, 8 bands): from 2 s (104 irreducible k-points) to 18 s (1,869 irreducible k-points) on 4 vCPUs (AMD EPYC), summing to 27 s.", "Together these used 35 vCPU-minutes."]}}